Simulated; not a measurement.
{"material": "amorphous SiO₂/largely crystalline HfO₂ with an oxide layer of 75% Ca and 25% P", "family": "dipole layers between amorphous silica and largely crystalline hafnia", "design": {"dopant": "P", "codopant": "Ca", "share": 75}, "added_cations_1e14_per_cm2": {"Ca": 5.44, "P": 1.81}, "method": "Learned potentials made this structure. NEP89 quenched the two films, and PET-MAD relaxed them, and then, with every mass set to 25 u, melted the middle of the stack at 5000 K, held it at 3200 K for 4.5 ps, cooled it to 1400 K in 9 ps and then to 100 K, and relaxed it. r²SCAN at 500 eV (PAW, Γ point, dipole correction) then relaxed it for up to 12 steps, towards 0.12 eV/Å. Atoms tagged 0 stayed where the potentials put them, and those tagged 2 moved as one body. The undoped stacks' and crystalline oxides' values were calculated beforehand in the DFT code, with the same PAW files. A threshold shift is the vacuum step of a blank, which is the same stack with a layer of HfO₂, less this stack's. In trials with P alone, no chain of bonds joined the silica to the hafnia in 3 of 16 cells. The shift of such a cell is that of two separate faces with the oxide between them, and not of a bonded gate stack.", "check_against_measurements": "This method missed its check: for six elements, differences between mean shifts were 0.32 V off, where 0.25 was allowed and predicting no change gives 0.44. That supports a large change's direction, and not its size. The other quantities are unchecked. No measured shift was compared for Ca. No measured shift was compared for P.", "limits": "There is no silicon channel, gate metal or fixed charge, and the layer was put at the interface by hand. The potentials have no explicit long-range electrostatics. PET-MAD's energies favour large dipoles more than r²SCAN's do, so it probably exaggerates differences between layers. The slab's free faces can set its gap. The melt's height is fixed by an assumed volume for each oxide, which the added thickness mostly repeats.", "note": "This is one small glass. Its step scatters from glass to glass by 0.6 to 1.2 V, depending on the layer, so only the mean of many is a prediction. A state's shares are as the DFT code divides it among the atoms, and another division would give other shares.", "zero_of_the_shifts": "The blank only adds HfO₂ to HfO₂, which should shift nothing, yet its vacuum step lies 0.26 ± 0.05 V from that of the stack with no layer, for an unknown cause. So the zero of these shifts is unsure by about that much, and those from the blank were mostly more negative than the measured ones.", "threshold_shift_of_all_cells_V": {"mean": -0.69, "standard_error": 0.088, "cells": 128, "mean_from_the_stack_with_no_layer": -0.425}, "r2SCAN": {"vacuum_step_hafnia_less_silica_eV": -1.301, "slab_gap_eV": 4.533, "highest_filled_state_shares": {"O": 0.95, "Si": 0.01, "Hf": 0.03, "Ca": 0.01, "P": 0.0}, "lowest_empty_state_shares": {"O": 0.43, "Si": 0.0, "Hf": 0.54, "Ca": 0.02, "P": 0.0}, "threshold_shift_V": -0.065, "largest_force_left_eV_per_angstrom": 0.092, "dopants": {"Ca": {"effective_coordination_number": 4.77, "oxygen_bond_angstrom": 2.35, "share_of_its_oxygens_on_Si": 0.39, "share_of_its_oxygens_on_Hf": 0.61}, "P": {"effective_coordination_number": 3.94, "oxygen_bond_angstrom": 1.542, "share_of_its_oxygens_on_Si": 0.25, "share_of_its_oxygens_on_Hf": 0.38}}, "Si_O_Si_bridges": 42, "oxygens_on_one_Si": 12, "O_O_bonds": 0}, "structure_from_the_learned_potentials": {"cell_angstrom": [10.5, 10.5, 29.0], "elements": "O O O O O Si Si O Si Si Si Si O O O O O O Si O O O Si O Si Si O Si Si O O O O O O Si O O O O Si O O O O Si Si Si O O O Si Si Si O O O O O O O Si O O O Si O O Si Si O O Hf O O O Hf Hf O O O O Hf O O Hf O O Hf O Hf O O O Hf O O O O O Hf Hf O O O O O O O Hf O O O O O O O Hf Hf Hf Hf O O O O O Hf O O Hf Hf O O Hf Hf O O Hf Hf O Hf Hf O O Ca O O O Ca Ca P O O P O Ca Ca O O O O Ca O", "tags": "0001110111010010110000111011001110100011000101001010110000100111100011111221121121211121112222111222211222222112111211222111222222121121121112211111111111111111111", "positions_angstrom": [[0.65, 7.372, 8.546], [7.923, 1.244, 8.775], [8.606, 9.774, 5.762], [2.03, 4.363, 13.751], [0.27, 1.141, 11.14], [7.519, 7.047, 9.92], [7.054, 9.508, 6.204], [6.251, 7.947, 10.344], [8.083, 2.834, 9.088], [6.271, 4.488, 10.857], [3.577, 5.791, 7.137], [4.944, 7.782, 11.329], [9.646, 9.429, 8.069], [1.666, 3.479, 5.21], [8.951, 7.811, 10.073], [0.365, 2.667, 7.308], [0.086, 3.376, 12.332], [3.63, 7.137, 10.51], [6.63, 6.561, 6.94], [2.725, 1.775, 6.831], [2.504, 6.864, 6.538], [7.392, 6.573, 8.384], [1.703, 10.453, 16.8], [1.695, 1.162, 18.035], [6.658, 2.201, 12.488], [6.426, 0.661, 8.512], [5.328, 0.359, 9.644], [9.726, 2.356, 11.38], [10.016, 9.482, 6.501], [9.395, 3.806, 5.437], [9.396, 3.082, 9.988], [7.379, 5.666, 10.786], [2.887, 0.542, 10.926], [0.58, 0.2, 6.318], [3.189, 10.088, 16.374], [1.262, 1.297, 7.321], [8.175, 3.65, 7.75], [7.003, 2.709, 5.511], [6.744, 3.272, 9.874], [4.768, 4.826, 10.389], [0.353, 3.848, 6.161], [1.536, 0.612, 8.75], [5.041, 6.431, 7.228], [0.62, 0.382, 15.708], [3.737, 4.37, 6.391], [5.734, 6.553, 16.403], [5.783, 1.675, 5.82], [3.136, 2.977, 5.826], [8.27, 1.927, 12.074], [4.432, 2.27, 5.093], [6.499, 1.811, 14.068], [7.929, 3.869, 6.164], [3.338, 5.576, 10.135], [1.382, 0.26, 10.315], [6.676, 9.743, 7.777], [6.801, 7.912, 6.035], [5.627, 1.62, 7.454], [6.175, 0.134, 5.378], [5.165, 6.894, 12.607], [0.434, 5.36, 6.778], [0.163, 8.031, 6.085], [10.217, 8.476, 9.283], [0.704, 9.273, 10.321], [6.33, 3.777, 12.32], [4.581, 9.327, 11.71], [0.928, 6.899, 6.991], [2.892, 5.455, 8.568], [7.207, 5.324, 6.053], [4.52, 0.282, 11.035], [1.222, 4.612, 12.39], [2.215, 4.834, 11.092], [6.528, 8.003, 16.385], [8.669, 10.471, 19.749], [1.584, 0.196, 21.894], [10.328, 8.301, 23.904], [6.803, 6.612, 20.258], [6.918, 7.956, 18.586], [3.331, 1.612, 22.378], [1.168, 9.199, 17.772], [10.439, 1.364, 20.17], [6.832, 0.243, 23.849], [1.808, 3.759, 18.244], [10.329, 6.861, 22.381], [1.506, 6.485, 18.21], [8.434, 6.416, 18.285], [8.5, 5.145, 19.834], [5.08, 7.976, 22.091], [10.299, 6.564, 20.203], [1.519, 10.399, 19.815], [5.246, 9.076, 18.274], [5.08, 9.449, 23.479], [8.591, 5.447, 21.895], [3.33, 0.243, 23.85], [8.577, 7.973, 22.093], [3.405, 2.616, 18.739], [3.261, 1.338, 20.277], [6.84, 5.46, 15.951], [6.826, 8.302, 23.907], [5.08, 2.727, 22.087], [6.832, 5.492, 23.85], [5.08, 4.198, 23.478], [10.289, 2.74, 18.359], [3.208, 9.362, 19.825], [10.333, 5.492, 23.854], [3.33, 5.494, 23.852], [3.331, 8.303, 23.905], [8.591, 0.196, 21.895], [1.583, 5.446, 21.895], [10.332, 0.241, 23.852], [10.276, 7.675, 18.45], [10.294, 4.082, 19.817], [8.581, 2.724, 22.092], [3.392, 6.51, 20.152], [6.941, 9.361, 20.061], [5.468, 6.413, 18.076], [1.58, 7.974, 22.094], [8.667, 1.402, 18.308], [1.686, 5.229, 19.785], [3.329, 6.863, 22.38], [6.828, 6.863, 22.381], [1.581, 9.448, 23.48], [4.214, 6.512, 15.858], [3.396, 4.02, 20.174], [10.419, 3.733, 16.55], [5.085, 0.2, 21.894], [10.332, 3.051, 23.902], [8.581, 9.447, 23.48], [6.829, 3.053, 23.903], [1.583, 2.724, 22.09], [1.583, 4.197, 23.479], [6.766, 2.541, 18.543], [3.333, 3.052, 23.904], [6.825, 1.357, 20.195], [5.08, 5.233, 19.77], [6.83, 1.614, 22.379], [10.35, 9.258, 19.97], [8.396, 3.879, 18.048], [8.584, 4.198, 23.479], [5.024, 10.35, 19.821], [6.804, 4.032, 20.024], [8.778, 5.199, 16.358], [10.332, 1.611, 22.378], [5.082, 5.448, 21.893], [5.024, 3.744, 18.237], [10.461, 2.398, 14.725], [4.99, 1.217, 18.317], [9.967, 6.932, 16.548], [8.302, 3.252, 15.111], [3.516, 6.24, 13.792], [3.324, 7.898, 18.062], [7.543, 1.944, 15.248], [9.62, 7.868, 13.744], [5.407, 1.348, 11.905], [0.013, 6.668, 13.832], [8.488, 0.761, 15.113], [9.353, 9.156, 15.604], [1.475, 5.398, 16.171], [6.642, 1.843, 16.48], [1.385, 6.978, 14.477], [0.368, 6.04, 12.403], [8.635, 9.052, 18.083], [5.349, 10.26, 16.404], [9.852, 5.434, 14.542]]}, "structure_after_r2SCAN": {"cell_angstrom": [10.5, 10.5, 29.0], "elements": "O O O O O Si Si O Si Si Si Si O O O O O O Si O O O Si O Si Si O Si Si O O O O O O Si O O O O Si O O O O Si Si Si O O O Si Si Si O O O O O O O Si O O O Si O O Si Si O O Hf O O O Hf Hf O O O O Hf O O Hf O O Hf O Hf O O O Hf O O O O O Hf Hf O O O O O O O Hf O O O O O O O Hf Hf Hf Hf O O O O O Hf O O Hf Hf O O Hf Hf O O Hf Hf O Hf Hf O O Ca O O O Ca Ca P O O P O Ca Ca O O O O Ca O", "tags": "0001110111010010110000111011001110100011000101001010110000100111100011111221121121211121112222111222211222222112111211222111222222121121121112211111111111111111111", "positions_angstrom": [[0.65, 7.372, 8.546], [7.923, 1.244, 8.775], [8.606, 9.774, 5.762], [2.181, 4.153, 13.692], [0.378, 1.203, 11.177], [7.55, 7.043, 9.92], [7.054, 9.508, 6.204], [6.288, 7.944, 10.353], [8.124, 2.824, 9.089], [6.324, 4.487, 10.862], [3.577, 5.791, 7.137], [4.976, 7.771, 11.329], [9.646, 9.429, 8.069], [1.666, 3.479, 5.21], [8.978, 7.813, 10.076], [0.365, 2.667, 7.308], [0.124, 3.505, 12.28], [3.687, 7.14, 10.476], [6.63, 6.561, 6.94], [2.725, 1.775, 6.831], [2.504, 6.864, 6.538], [7.392, 6.573, 8.384], [2.184, 10.709, 16.966], [2.206, 1.407, 18.196], [6.779, 2.222, 12.567], [6.426, 0.661, 8.512], [5.396, 0.42, 9.718], [9.81, 2.409, 11.377], [10.016, 9.482, 6.501], [9.395, 3.806, 5.437], [9.466, 3.06, 9.947], [7.437, 5.662, 10.792], [2.962, 0.546, 10.934], [0.58, 0.2, 6.318], [3.661, 10.295, 16.552], [1.262, 1.297, 7.321], [8.175, 3.65, 7.75], [7.003, 2.709, 5.511], [6.808, 3.262, 9.909], [4.84, 4.832, 10.341], [0.353, 3.848, 6.161], [1.536, 0.612, 8.75], [5.041, 6.431, 7.228], [1.115, 0.671, 15.867], [3.737, 4.37, 6.391], [6.139, 6.676, 16.576], [5.783, 1.675, 5.82], [3.136, 2.977, 5.826], [8.355, 1.983, 12.061], [4.432, 2.27, 5.093], [6.827, 1.985, 14.194], [7.929, 3.869, 6.164], [3.402, 5.579, 10.114], [1.441, 0.281, 10.329], [6.676, 9.743, 7.777], [6.801, 7.912, 6.035], [5.627, 1.62, 7.454], [6.175, 0.134, 5.378], [5.228, 6.84, 12.571], [0.434, 5.36, 6.778], [0.163, 8.031, 6.085], [10.238, 8.493, 9.288], [0.718, 9.309, 10.32], [6.331, 3.776, 12.337], [4.634, 9.311, 11.736], [0.928, 6.899, 6.991], [2.892, 5.455, 8.568], [7.207, 5.324, 6.053], [4.602, 0.288, 11.113], [1.379, 4.61, 12.379], [2.316, 4.792, 11.053], [6.867, 8.159, 16.525], [9.141, 10.688, 19.909], [2.075, 0.431, 22.064], [10.82, 8.536, 24.074], [7.288, 6.842, 20.412], [7.38, 8.172, 18.729], [3.823, 1.848, 22.548], [1.606, 9.458, 17.913], [10.94, 1.613, 20.328], [7.324, 0.478, 24.019], [2.293, 4.018, 18.404], [10.821, 7.096, 22.551], [2.005, 6.76, 18.444], [8.915, 6.644, 18.433], [8.978, 5.385, 20.0], [5.571, 8.211, 22.26], [10.76, 6.808, 20.378], [1.994, 10.648, 19.988], [5.728, 9.324, 18.45], [5.572, 9.684, 23.649], [9.083, 5.682, 22.065], [3.822, 0.479, 24.02], [9.069, 8.208, 22.263], [3.892, 2.852, 18.901], [3.76, 1.585, 20.443], [7.296, 5.614, 16.174], [7.318, 8.537, 24.077], [5.572, 2.962, 22.257], [7.323, 5.727, 24.02], [5.572, 4.434, 23.648], [10.76, 2.981, 18.515], [3.684, 9.617, 19.997], [10.825, 5.728, 24.024], [3.822, 5.729, 24.022], [3.823, 8.538, 24.075], [9.083, 0.431, 22.065], [2.074, 5.681, 22.065], [10.824, 0.476, 24.022], [10.744, 7.912, 18.622], [10.779, 4.33, 19.969], [9.072, 2.96, 22.262], [3.886, 6.747, 20.343], [7.427, 9.576, 20.219], [5.885, 6.634, 18.256], [2.071, 8.209, 22.264], [9.16, 1.62, 18.471], [2.175, 5.462, 19.975], [3.82, 7.099, 22.549], [7.32, 7.098, 22.551], [2.072, 9.684, 23.65], [4.648, 6.463, 15.993], [3.877, 4.25, 20.342], [10.883, 3.965, 16.697], [5.577, 0.435, 22.064], [10.824, 3.287, 24.072], [9.072, 9.683, 23.65], [7.32, 3.288, 24.073], [2.075, 2.959, 22.26], [2.074, 4.433, 23.649], [7.254, 2.764, 18.686], [3.824, 3.287, 24.074], [7.311, 1.584, 20.347], [5.566, 5.448, 19.952], [7.321, 1.85, 22.549], [10.831, 9.497, 20.139], [8.885, 4.097, 18.217], [9.076, 4.433, 23.649], [5.517, 10.602, 19.983], [7.295, 4.252, 20.184], [9.25, 5.409, 16.515], [10.824, 1.846, 22.548], [5.573, 5.684, 22.063], [5.517, 3.97, 18.414], [10.967, 2.711, 14.786], [5.479, 1.452, 18.466], [10.515, 7.11, 16.718], [8.728, 3.422, 15.171], [3.977, 5.851, 13.941], [3.809, 8.158, 18.285], [7.969, 2.117, 15.304], [10.32, 8.078, 13.924], [5.536, 1.27, 12.08], [0.52, 6.753, 13.967], [8.903, 0.933, 15.111], [9.967, 9.442, 15.695], [1.964, 5.651, 16.505], [7.147, 2.016, 16.597], [1.944, 6.836, 14.559], [0.713, 6.123, 12.518], [9.098, 9.268, 18.234], [5.817, 10.452, 16.53], [10.2, 5.625, 14.671]]}, "run_times": ["melt and quench of 2 cells with the learned potential PET-MAD, 64 runs (163 atoms): 2,156 to 5,299 s each on 4 vCPUs (AMD EPYC, Intel Xeon).", "r²SCAN relaxation, 128 runs (163 atoms): 114 to 1,486 s each on 16 vCPUs (AMD EPYC, Intel Xeon).", "HSE06 single point, 4 runs (163 atoms): 415 to 686 s each on 16 vCPUs (AMD EPYC, Intel Xeon)."]}